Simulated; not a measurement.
{"formula": "TiNb2Ir9", "space_group": "P4/mmm", "property": "optical response and colour of a metal", "method": {"name": "r²SCAN", "program": "dft", "known_error": "In our tests on 21 metals, its reflectance near 633 nm missed the measured one by 4 percentage points in the median, but by 19 to 28 in copper, TiN and AuAl₂, and in an earlier test by 38 in VN."}, "notes": ["The spectrum is that of independent particles, without local fields or spin–orbit coupling. The free electrons' damping isn't calculated, but taken as 0.1 eV. The transitions between bands are smeared by 0.1 eV, and their lifetimes, which would smooth peaks and dips, are left out.", "A reflectance is a flat surface's at normal incidence, and the colour is that of its mirror reflection in daylight. They and ε are means over polarisations. The film is free-standing and has that mean ε, and the sunlight is AM1.5G. The sphere is far smaller than the wavelength, and a value for a range is a mean over photon energy.", "The lowest plasmon is taken as the first energy at which ε₁ rises through zero with an ε₂ under 2, or under 5 if that zero is sharp."], "values": {"unscreened_plasma_energy_of_free_electrons_eV": 5.37, "least_unscreened_plasma_energy_over_polarisations_eV": 5.15, "polarisation_of_plasmon_and_onset": "none, as they are those of the mean ε", "lowest_plasmon_eV": null, "interband_onset_eV": null, "reflectance_percent": {"450 nm": 64, "550 nm": 62, "633 nm": 61, "650 nm": 60}, "permittivity_at_633_nm": {"ε1": 24, "ε2": 42}, "interband_ε2": {"0.5 eV": 22, "0.75 eV": 25, "1 eV": 35, "1.25 eV": 41, "1.5 eV": 24, "2 eV": 43, "3 eV": 40, "5 eV": 12}, "colour_CIELAB": {"L*": 83, "a*": 0, "b*": -2, "C*": 2}, "sunlight_absorbed_by_an_opaque_piece_percent": 39, "daylight_through_a_10_nm_film_percent": 9, "width_of_hyperbolic_range_eV": 0.0, "absorption_of_a_small_sphere_in_water_um2_per_um3": {"400 to 700 nm": 5.5, "700 to 1350 nm": 3.3}, "mean_interband_ε2_from_800_to_2500_nm": 30}, "structure": {"cell": {"a": 3.883, "c": 11.651}, "sites": [["Ti", "1a", 0, 0, 0], ["Nb", "2g", 0, 0, 0.3304], ["Ir", "1c", 0.5, 0.5, 0], ["Ir", "2e", 0, 0.5, 0.5], ["Ir", "2h", 0.5, 0.5, 0.3328], ["Ir", "4i", 0, 0.5, 0.1654]], "relaxed_in": "r²SCAN", "starting_structure": "a calculated one from the Alexandria database"}, "ground_state": {"method": "r²SCAN", "program": "dft", "energy_above_hull_meV_per_atom": 0, "magnetic_order": "none"}, "notes_on_the_results": {"notes": ["The free electrons' plasma energy is 5.37 eV (5.5 across c and 5.2 along c). The mean ε₁ first rises through zero at 0.77 eV, but with an ε₂ of 32 that is too damped to count as a plasmon. The mean ε has no plasmon up to 24 eV.", "Up to 8 eV, the mean ε₂ of the transitions between bands has local peaks of 42 at 1.2 eV and 44 at 2.8 eV. It is already over 1 at 0.3 eV, the lowest energy that is looked at, so no onset is given.", "Between 0.5 and 5 eV, a small sphere of it in water absorbs with its most prominent peak at 1.45 eV, where its cross-section for each volume is 4.6 μm² per μm³ and ε is 9.1 + 28i for the polarisation that absorbs most. By 5 eV that cross-section has risen further, to 34. The sphere's plasmon needs ε₁ near −3.5 and a small ε₂."]}, "run_times": {"this_property": ["r²SCAN single point with independent-particle optics (12 atoms, 324 k-points, 162-point k-mesh for the optics, 211 bands, k·p interpolation between the k-points): 3.4 min on 4 vCPUs (AMD EPYC)."]}}